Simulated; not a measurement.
{"formula": "V2Cr3", "space_group": "I4/mmm", "property": "relaxed structure and formation energy", "method": {"name": "r²SCAN", "program": "dft", "known_error": "On magnetic metals in our tests, it missed measured formation enthalpies by 0.08 eV per atom and volumes by 2% on average. Its competing phases and elements may have used any of our builds. Put on one zero, their energies agreed within 0.13 meV per atom in nine of ten, but about one magnetic run in fifty ended in another state."}, "notes": ["A learned potential took the relaxation's first steps, and DFT finished it. No distortion of lower symmetry was looked for, except any that an order of spins or orbitals brings, so the crystal may be unstable against one.", "The hull is built from a list of measured and predicted phases of these elements, in the same method. Most of those were relaxed by a learned potential and then loosely by DFT, which in a few left the potential's cell as it was.", "In our tests the cohesive energies of 22 transition metals missed by 0.4 eV per atom on average, and a compound carries its elements' errors in proportion.", "The states at the Fermi level are averaged over about 0.1 eV.", "A label such as Cr1 counts that element's sites, in the structure's order.", "The formation energy is relative to bcc V and antiferromagnetic bcc Cr.", "Our list of phases has no other structure of this formula, so none was compared.", "r²SCAN puts the magnetic metals Cr, Fe and Co too low in energy beside many of their compounds, so one that has been made can seem unstable, most of all where that element is among its competing phases. In our tests, the formation energies of CoSb, Co₂P, Zr₂Co, HfCo₂, FeGe, FeSi and Cr₃Si lay about 0.1 to 0.2 eV per atom above measured ones, but those of Pt's alloys with Cr or Fe (CrPt₃, FePt, FePt₃ and Fe₃Pt) lay about as far below.", "r²SCAN can give a metal moments that are too large, or that the real one lacks, and can choose the wrong order."], "structure": {"cell": {"a": 2.937, "c": 14.774}, "sites": [["V", "4e", 0, 0, 0.4021], ["Cr", "2a", 0, 0, 0], ["Cr", "4e", 0, 0, 0.2018]], "relaxed_in": "r²SCAN", "before_relaxation": {"source": "a calculated one from the Alexandria database", "space_group": "I4/mmm", "cell": {"a": 2.896, "c": 14.55}, "sites": [["V", "4e", 0, 0, 0.4005], ["Cr", "2a", 0, 0, 0], ["Cr", "4e", 0, 0, 0.2031]]}}, "values": {"formation_energy_eV_per_atom": 0.025, "energy_above_hull_meV_per_atom": 25, "cohesive_energy_eV_per_atom": 3.94, "band_gap_eV": 0.0, "states_at_fermi_level_per_eV_per_atom": 0.77, "unenhanced_sommerfeld_coefficient_mJ_per_K2_per_mol_of_atoms": 1.82, "density_g_per_cm3": 6.72, "volume_Å3_per_atom": 12.74, "magnetic_order": "antiferromagnetic", "kind_of_order_is_decided_in_this_method": true, "net_moment_μB_per_formula_unit": 0.0, "dimensions_of_bonding": 3, "is_polar": false, "nearest_neighbours_Å": {"Cr–Cr": 2.52, "V–Cr": 2.53}, "neighbours": {"V": "9 Cr (4 at 2.53, 4 at 2.58 and 1 at 2.96 Å) and 5 V (1 at 2.89 and 4 at 2.94 Å)", "Cr1": "8 V at 2.53 Å and 6 Cr (4 at 2.94 and 2 at 2.98 Å)", "Cr2": "9 Cr (4 at 2.52, 4 at 2.94 and 1 at 2.98 Å) and 5 V (4 at 2.58 and 1 at 2.96 Å)"}, "lowest_mixture_of_other_formulas": [{"formula": "Cr", "share_of_atoms": 0.6}, {"formula": "V", "share_of_atoms": 0.4}], "energy_above_that_mixture_meV_per_atom": 25}, "notes_on_the_results": {"notes": ["The relaxed crystal is itself among the listed phases, one from Alexandria."]}, "run_times": {"relaxation_and_ground_state": ["The learned potential PET-OMat, first guess at the structure, which DFT may not use (5 atoms): 9 s on 4 vCPUs (AMD EPYC).", "r²SCAN single point, 3 runs (5 atoms, spin-polarised): from 15 s (144 k-points) to 26 s (512 k-points, light settings) on 4 vCPUs (AMD EPYC), summing to 59 s.", "r²SCAN relaxation, 3 runs (5 atoms, spin-polarised): from 28 s (675 k-points, 6 steps) to 31 s (576 k-points, 8 steps) on 4 vCPUs (AMD EPYC), summing to 89 s.", "r²SCAN relaxation, 2 runs (spin-polarised): 14 s (10 atoms, 324 k-points, 7 steps) and 23 s (5 atoms, 1,600 k-points, 8 steps) on 16 vCPUs (AMD EPYC).", "r²SCAN single point, 33 runs: from 7 s (5 atoms, 576 k-points, light settings) to 33 s (5 atoms, 1,600 k-points, spin-polarised) on 4 vCPUs (AMD EPYC), summing to 8.3 min.", "r²SCAN single point, 5 runs (10 atoms, spin-polarised): from 5 s (288 k-points, light settings) to 10 s (800 k-points) on 16 vCPUs (AMD EPYC), summing to 41 s.", "r²SCAN single point with band energies (10 atoms, 800 k-points, bands at 175 k-points, spin-polarised): 17 s on 16 vCPUs (AMD EPYC).", "Together these used 69 vCPU-minutes."]}}